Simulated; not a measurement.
{"formula": "KPd2O3", "space_group": "R-3m", "property": "large polarons", "method": {"name": "r²SCAN, by Fröhlich's model and Feynman's solution of it, from the band masses, the Born charges and the vibrations at Γ", "program": "dft", "known_error": "In our tests on six simple semiconductors and halides, the electrons' coupling lay within 20% of the value that follows from measurements in five (listed by Devreese, arXiv:cond-mat/0004497) and was half of it in CuCl (whose measured phonon we took from memory), and holes, edges of d or f bands and compounds of Pb, Bi or Po weren't tested."}, "notes": ["Masses are in electron masses, at the polar phonons' energy from each band edge, and α is the Fröhlich coupling. The model leaves out short-range forces, which can trap a carrier whatever its α.", "Here k is in the reciprocal vectors of the cell that is given."], "caution": "Some of these results are doubtful; see the notes after them.", "values": {"electron_frohlich_coupling": 2.58, "electron_polaron_binding_meV": 115, "electron_polaron_mass_m_e": 7.2, "hole_frohlich_coupling": 2.15, "hole_polaron_binding_meV": 94, "hole_polaron_mass_m_e": 4.3, "mean_longitudinal_polar_phonon_meV": 45}, "structure": {"cell": {"a": 6.127, "c": 18.382}, "sites": [["K", "6c", 0, 0, 0.1706], ["Pd", "3a", 0, 0, 0], ["Pd", "9e", 0.5, 0, 0], ["O", "18h", 0.1668, 0.8332, 0.7213]], "relaxed_in": "r²SCAN", "starting_structure": "a measured one from the Crystallography Open Database"}, "ground_state": {"method": "r²SCAN", "program": "dft", "energy_above_hull_meV_per_atom": 0, "magnetic_order": "none"}, "notes_on_the_results": {"notes": ["ε∞ is 5.67 and ε₀ is 8.11, and 1/ε∞ − 1/ε₀, as a mean over directions, is 0.0586. The longitudinal polar modes that screen most lie between 13 and 74 meV. One mean stands for them only roughly.", "Electrons, at a point near k = (0.48, 0.01, 0.06): the conductivity mass is 3.6, and α uses ⟨√m⟩² = 4.4. Summed over the polar modes, α is 2.58, and with a mean phonon of 43 meV the length √(ħ/2mω) is 4.5 Å. The polaron is bound by 115 meV, and its mass is 7.2. With the band's anisotropy, the coupling adds to the polaron's mass, to first order, as α = 3.42 would in a round band. By direction and band, the masses run from about 1.2 to 29 or more, so one mass stands for them only roughly. So heavy a carrier, with so short a length, may really be a small polaron, which this model doesn't describe. The band is no ellipsoid, and by a rough estimate its warping could change the polaron's mass by a tenth to a fifth.", "Holes, at Γ: the conductivity mass is 2.4, and α uses ⟨√m⟩² = 2.7, over 2 bands. Summed over the polar modes, α is 2.15, and with a mean phonon of 42 meV the length √(ħ/2mω) is 5.7 Å. The polaron is bound by 93.5 meV, and its mass is 4.3. With the band's anisotropy, the coupling adds to the polaron's mass, to first order, as α = 2.81 would in a round band. The bands' mixing, which is left out, would make the polaron heavier. By direction and band, the masses run from about 0.43 to 89 or more, so one mass stands for them only roughly. So heavy a carrier, with so short a length, may really be a small polaron, which this model doesn't describe. Many carriers would lie further from the edge than the band was followed, so the conductivity mass and the polaron's mass are rough.", "Each band within 0.12 eV of an edge is calculated out to 0.4 Å⁻¹ from it, and interpolated smoothly between the calculated directions. The conductivity mass is from the carriers' mean squared speed in those bands, by Boltzmann's weights. Their kT is set to two fifths of the phonons' energy, so that a parabolic band's current would be carried at that energy.", "For the coupling and the range of masses, a band is taken as a parabola in each direction, which understates α and the polaron's mass where it flattens further out. Where it doesn't reach the phonons' energy, the parabola is fitted where it comes nearest to that, and is rough. In the coupling, a split-off band counts by its Boltzmann factor at 300 K, or is left out if it's over 0.04 eV away and flat in some direction. A polaron's mass is the conductivity mass times the factor that Feynman's whole solution gives for the ellipsoid that best fits its band.", "With so narrow a calculated gap, ε∞ and a light band's mass can be far off, and the polarons' values with them.", "The remaining notes are on the crystal's structure and ground state.", "In our tests on compounds of Rh, Ir, Pd, Pt or Au with oxygen or a halogen, so narrow a gap in r²SCAN was typically 45 to 65% narrower than HSE06's, which may itself be too wide."]}, "run_times": {"this_property": ["r²SCAN DFPT Γ-point phonons, permittivity and Born charges with their ground state (12 atoms, 100 k-points, further k-points of its own for the field's response): 45 s on 16 vCPUs (AMD EPYC).", "r²SCAN single point with band energies (12 atoms, 100 k-points, bands at 393 k-points): 14 s on 16 vCPUs (AMD EPYC).", "r²SCAN single point with band energies, 4 runs (12 atoms, 100 k-points): from 8 s (bands at 6 k-points) to 16 s (bands at 56 k-points) on 4 vCPUs (AMD EPYC), summing to 42 s.", "r²SCAN single point with band energies, 3 runs (12 atoms, 100 k-points): from 8 s (bands at 6 k-points) to 29 s (bands at 169 k-points) on 4 vCPUs (Intel Xeon), summing to 50 s.", "Together these used 22 vCPU-minutes."]}}